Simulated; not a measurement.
{"material": "amorphous Ga₀.₈Al₀.₂O₁.₅ on 4H-SiC", "family": "amorphous insulators on GaN and silicon carbide", "design": {"channel": "4H-SiC", "host": "Ga", "guest": "Al", "share": 0.2, "nitrogen": 0}, "what": "one cell of amorphous Ga₀.₈Al₀.₂O₁.₅", "formula": "Al10Ga40O75", "method": "Quenched from the melt with the learned potential PET-MAD, which also gave the vibrations, and relaxed with its cell in r²SCAN (our DFT code). The gap with vibrations is from one snapshot, so its difference from the gap at rest is noisy. A gap is at Γ. It passes over one filled level for every 20 anions, and up to as many empty ones that are spread over fewer than ten atoms. The optical permittivity is from r²SCAN in VASP.", "check_against_measurements": {"summary": "Barriers for holes were compared with 18 photoemission values from three groups, mostly of simple oxides on GaN. A change of insulator within one group's values was 0.63 eV off, against 1.03 eV for predicting no change, but among the metal oxides alone it was hardly better than predicting no change. Barriers for electrons failed the same check (1.6 eV off, no better than no change), and oxynitrides, the interface's own dipole and the other properties are unchecked.", "properties": {"barrier for holes": {"bar": "missed, with an error in a change of 0.63 eV, where 0.5 was allowed and predicting no change gives 1.03", "least_change_taken_as_resolved": "0.65 eV"}}, "failed": {"barrier for electrons": "an error in a change of 1.63 eV, against a bar of 0.50 and 1.60 for predicting no change"}}, "known_limit": "Against 12 measured cases on GaN and SiC, ten of this method's conduction edges were within about 0.8 eV, as often high as low. MgO's was about 3 eV too low, and that of an oxide of Al and Ti 1.5 eV too high. So a change in the barrier for electrons between insulators was no better than predicting none.", "caveats": ["By our own rule, a cell is partly crystallised if its cations' strongest Bragg peak is over half a perfect crystal's. Glassy ones have 0.15 to 0.4 of it, and some lie between.", "The hybrid's gaps of these glasses can miss those of real films by about 2 eV either way. Silica's is 9.9 eV against a measured 8.9 (Afanas'ev and Stesmans, 2000), and MgO's barriers on GaN are 2.3 eV for holes and 0.1 for electrons, against a measured 1.2 and 2.8 (Supardan and colleagues, 2019)."], "quench_ps": 15.0, "partly_crystallised": false, "density_g_cm3": 4.46, "optical_permittivity_zz": 3.196, "gap_ev": {"r2scan": 2.759, "hse06": 3.918, "dielectric_dependent_pbe0": 5.295, "dielectric_dependent_pbe0_with_vibrations": 4.993}, "cations": {"Al": {"anions_around": 4.2, "median_bond_angstrom": 1.77}, "Ga": {"anions_around": 4.3, "median_bond_angstrom": 1.876}}, "largest_force_left_ev_angstrom": 0.034, "structure_from_learned_potential": {"lattice_angstrom": [[11.662, 0.0, 0.0], [0.0, 11.662, 0.0], [0.0, 0.0, 11.662]], "sites_fractional": [["O", 0.4729, 0.7885, 0.2818], ["O", 0.983, 0.4332, 0.9378], ["O", 0.1999, 0.5075, 0.2905], ["O", 0.3656, 0.309, 0.6141], ["Ga", 0.0849, 0.3424, 0.8474], ["Ga", 0.044, 0.1428, 0.0162], ["Al", 0.2084, 0.5867, 0.416], ["Ga", 0.0034, 0.5922, 0.9668], ["O", 0.197, 0.8109, 0.9764], ["O", 0.1267, 0.1073, 0.5363], ["Ga", 0.5922, 0.8358, 0.192], ["Ga", 0.8319, 0.4645, 0.2656], ["Ga", 0.8788, 0.3598, 0.032], ["O", 0.4692, 0.9396, 0.4506], ["O", 0.1603, 0.4525, 0.7598], ["O", 0.6441, 0.1225, 0.0038], ["O", 0.5064, 0.0695, 0.2177], ["Al", 0.6607, 0.5995, 0.829], ["Ga", 0.2236, 0.5381, 0.1158], ["Al", 0.3723, 0.1807, 0.6943], ["O", 0.3998, 0.3218, 0.9215], ["Ga", 0.8628, 0.2055, 0.6754], ["Ga", 0.4114, 0.4744, 0.8842], ["Al", 0.7848, 0.1317, 0.3997], ["O", 0.2735, 0.9637, 0.1592], ["Ga", 0.4081, 0.0124, 0.0974], ["Ga", 0.4199, 0.7895, 0.4388], ["Ga", 0.5384, 0.076, 0.8835], ["O", 0.3555, 0.0628, 0.6023], ["O", 0.945, 0.8995, 0.9085], ["O", 0.8279, 0.0016, 0.4638], ["O", 0.2916, 0.3986, 0.1378], ["O", 0.0136, 0.9047, 0.4968], ["Ga", 0.4584, 0.3085, 0.4785], ["O", 0.3918, 0.5282, 0.7384], ["Ga", 0.0997, 0.1058, 0.7015], ["O", 0.3094, 0.0811, 0.3503], ["O", 0.9718, 0.582, 0.6315], ["Ga", 0.6382, 0.4087, 0.0205], ["Ga", 0.5845, 0.8113, 0.9444], ["O", 0.7342, 0.5121, 0.5751], ["O", 0.6276, 0.6315, 0.4088], ["O", 0.0195, 0.6744, 0.8318], ["Ga", 0.2639, 0.1533, 0.9302], ["Ga", 0.4927, 0.9761, 0.6111], ["Ga", 0.8464, 0.4995, 0.6909], ["Ga", 0.1086, 0.8217, 0.4055], ["O", 0.5275, 0.4519, 0.4932], ["Ga", 0.6231, 0.1657, 0.162], ["O", 0.3943, 0.0548, 0.9425], ["O", 0.013, 0.2218, 0.7767], ["O", 0.8824, 0.6863, 0.0025], ["O", 0.7713, 0.1229, 0.7875], ["O", 0.2428, 0.1753, 0.7714], ["O", 0.8798, 0.3565, 0.6414], ["O", 0.9452, 0.0776, 0.6374], ["O", 0.3124, 0.6856, 0.3703], ["O", 0.7451, 0.3222, 0.9435], ["Ga", 0.2539, 0.0354, 0.4876], ["O", 0.5547, 0.3112, 0.1177], ["Ga", 0.2185, 0.1144, 0.2203], ["Ga", 0.3992, 0.3063, 0.0787], ["Ga", 0.1072, 0.6041, 0.7148], ["O", 0.5675, 0.5107, 0.923], ["O", 0.7627, 0.4795, 0.0956], ["O", 0.7643, 0.2265, 0.5174], ["O", 0.8204, 0.6259, 0.2489], ["Al", 0.4006, 0.6631, 0.2467], ["O", 0.1474, 0.2633, 0.9721], ["O", 0.5877, 0.6269, 0.7029], ["O", 0.5051, 0.1386, 0.7469], ["O", 0.4523, 0.7328, 0.8804], ["O", 0.2321, 0.7038, 0.7111], ["O", 0.3062, 0.6967, 0.1313], ["Ga", 0.8602, 0.8711, 0.5476], ["O", 0.907, 0.4665, 0.4116], ["O", 0.7341, 0.1563, 0.2629], ["O", 0.2152, 0.5132, 0.5423], ["Ga", 0.7278, 0.9684, 0.74], ["Al", 0.7676, 0.1733, 0.9295], ["O", 0.8443, 0.7304, 0.474], ["O", 0.483, 0.543, 0.2258], ["Al", 0.5923, 0.583, 0.5541], ["O", 0.8355, 0.8544, 0.7045], ["O", 0.1421, 0.0421, 0.9506], ["O", 0.1626, 0.2582, 0.2952], ["O", 0.4043, 0.8567, 0.6856], ["Ga", 0.2888, 0.4426, 0.6543], ["Ga", 0.7838, 0.3817, 0.4935], ["Al", 0.2606, 0.3708, 0.2854], ["O", 0.8979, 0.1917, 0.0057], ["Ga", 0.0083, 0.237, 0.2647], ["Al", 0.4633, 0.0686, 0.3654], ["Ga", 0.4356, 0.6934, 0.7084], ["Ga", 0.9453, 0.6049, 0.4778], ["O", 0.6215, 0.9442, 0.8583], ["O", 0.0884, 0.6008, 0.0928], ["O", 0.7035, 0.4034, 0.3389], ["Ga", 0.2464, 0.8526, 0.6615], ["Ga", 0.5701, 0.4911, 0.3412], ["O", 0.4622, 0.6835, 0.5474], ["O", 0.6435, 0.96, 0.6124], ["Ga", 0.3193, 0.711, 0.9599], ["O", 0.635, 0.7219, 0.0837], ["O", 0.2417, 0.872, 0.4965], ["O", 0.5151, 0.8973, 0.0662], ["O", 0.2979, 0.5552, 0.9625], ["O", 0.7931, 0.5358, 0.8263], ["Al", 0.9813, 0.0568, 0.4907], ["Ga", 0.0964, 0.9029, 0.8866], ["O", 0.3895, 0.3385, 0.344], ["O", 0.9418, 0.1623, 0.3833], ["O", 0.7066, 0.738, 0.8706], ["Ga", 0.7424, 0.7223, 0.3532], ["O", 0.1445, 0.9467, 0.7377], ["O", 0.5221, 0.1693, 0.456], ["Ga", 0.8716, 0.7705, 0.8563], ["Ga", 0.1971, 0.8262, 0.1408], ["Ga", 0.7706, 0.6467, 0.0989], ["O", 0.3218, 0.1698, 0.1057], ["O", 0.0633, 0.1155, 0.1704], ["O", 0.7135, 0.8552, 0.2818], ["O", 0.0828, 0.6691, 0.4349], ["O", 0.9255, 0.3532, 0.1893], ["O", 0.0991, 0.8415, 0.255]]}, "structure_after_r2scan": {"lattice_angstrom": [[11.625, -0.008, -0.049], [-0.008, 11.584, 0.216], [-0.049, 0.216, 11.78]], "sites_fractional": [["O", 0.4751, 0.7908, 0.2792], ["O", 0.983, 0.4332, 0.9371], ["O", 0.2004, 0.5098, 0.2855], ["O", 0.369, 0.3093, 0.6136], ["Ga", 0.0813, 0.3431, 0.8459], ["Ga", 0.0462, 0.1423, 0.0178], ["Al", 0.2085, 0.5849, 0.4103], ["Ga", 0.0024, 0.5917, 0.9678], ["O", 0.1953, 0.8128, 0.9789], ["O", 0.1288, 0.1088, 0.5383], ["Ga", 0.5941, 0.8378, 0.1879], ["Ga", 0.8353, 0.4628, 0.2674], ["Ga", 0.8778, 0.3602, 0.0334], ["O", 0.4714, 0.9373, 0.4496], ["O", 0.1577, 0.4527, 0.7549], ["O", 0.6478, 0.1197, 0.0072], ["O", 0.5094, 0.0644, 0.2184], ["Al", 0.6582, 0.6006, 0.8279], ["Ga", 0.2232, 0.5381, 0.117], ["Al", 0.3773, 0.1807, 0.6962], ["O", 0.3909, 0.3225, 0.9255], ["Ga", 0.8644, 0.2041, 0.677], ["Ga", 0.4051, 0.4761, 0.8851], ["Al", 0.785, 0.1345, 0.4023], ["O", 0.2729, 0.9603, 0.1651], ["Ga", 0.4059, 0.012, 0.0998], ["Ga", 0.4209, 0.7882, 0.4327], ["Ga", 0.5389, 0.0786, 0.8884], ["O", 0.3623, 0.0641, 0.6046], ["O", 0.9421, 0.9004, 0.9042], ["O", 0.8263, 0.002, 0.4683], ["O", 0.2901, 0.3966, 0.1404], ["O", 0.0141, 0.9033, 0.4993], ["Ga", 0.4598, 0.3074, 0.4797], ["O", 0.386, 0.5282, 0.7377], ["Ga", 0.1023, 0.1075, 0.7022], ["O", 0.3127, 0.0813, 0.3515], ["O", 0.9692, 0.5829, 0.6335], ["Ga", 0.6374, 0.4079, 0.0194], ["Ga", 0.5809, 0.8103, 0.9445], ["O", 0.7346, 0.5146, 0.5735], ["O", 0.6281, 0.6345, 0.4069], ["O", 0.0189, 0.6773, 0.8333], ["Ga", 0.2654, 0.1578, 0.9267], ["Ga", 0.491, 0.9661, 0.6066], ["Ga", 0.8418, 0.5, 0.6922], ["Ga", 0.1084, 0.8241, 0.4061], ["O", 0.5311, 0.4507, 0.4934], ["Ga", 0.6255, 0.1623, 0.1616], ["O", 0.3931, 0.0575, 0.945], ["O", 0.0143, 0.2209, 0.7763], ["O", 0.8796, 0.6833, 0.9999], ["O", 0.7739, 0.1225, 0.7912], ["O", 0.2449, 0.1749, 0.7682], ["O", 0.8766, 0.3576, 0.6458], ["O", 0.9474, 0.0772, 0.6395], ["O", 0.3116, 0.6879, 0.3664], ["O", 0.7442, 0.3229, 0.9446], ["Ga", 0.2574, 0.0412, 0.4903], ["O", 0.5544, 0.3083, 0.1161], ["Ga", 0.2204, 0.1133, 0.2219], ["Ga", 0.3972, 0.3063, 0.0816], ["Ga", 0.1004, 0.6057, 0.7206], ["O", 0.5637, 0.5103, 0.9208], ["O", 0.7614, 0.4779, 0.0952], ["O", 0.7686, 0.2265, 0.519], ["O", 0.8203, 0.6247, 0.247], ["Al", 0.4017, 0.6653, 0.2464], ["O", 0.1489, 0.2638, 0.9698], ["O", 0.5867, 0.625, 0.7001], ["O", 0.5091, 0.1571, 0.759], ["O", 0.45, 0.7332, 0.8807], ["O", 0.2252, 0.6984, 0.6956], ["O", 0.3063, 0.6969, 0.131], ["Ga", 0.859, 0.8679, 0.5489], ["O", 0.9096, 0.4667, 0.4136], ["O", 0.7352, 0.1587, 0.2649], ["O", 0.2243, 0.4908, 0.5221], ["Ga", 0.727, 0.97, 0.7433], ["Al", 0.7695, 0.1738, 0.9306], ["O", 0.8469, 0.7308, 0.4709], ["O", 0.4843, 0.5455, 0.2269], ["Al", 0.5919, 0.5831, 0.5521], ["O", 0.8315, 0.8522, 0.7043], ["O", 0.1413, 0.0433, 0.9498], ["O", 0.1642, 0.2561, 0.2974], ["O", 0.4001, 0.85, 0.6826], ["Ga", 0.2871, 0.4414, 0.6503], ["Ga", 0.7844, 0.3837, 0.4961], ["Al", 0.2613, 0.371, 0.2885], ["O", 0.8997, 0.1924, 0.0071], ["Ga", 0.0105, 0.2347, 0.2646], ["Al", 0.467, 0.0697, 0.3643], ["Ga", 0.4338, 0.6885, 0.7034], ["Ga", 0.9474, 0.6035, 0.4796], ["O", 0.62, 0.9465, 0.8602], ["O", 0.0867, 0.6006, 0.0927], ["O", 0.7062, 0.4048, 0.3419], ["Ga", 0.2405, 0.8509, 0.6579], ["Ga", 0.5725, 0.4926, 0.3425], ["O", 0.4618, 0.6819, 0.5441], ["O", 0.6413, 0.966, 0.6173], ["Ga", 0.3195, 0.7142, 0.9636], ["O", 0.6341, 0.7229, 0.0837], ["O", 0.2411, 0.8764, 0.4951], ["O", 0.5118, 0.898, 0.0637], ["O", 0.2947, 0.5577, 0.9629], ["O", 0.7918, 0.5387, 0.8251], ["Al", 0.9822, 0.0568, 0.4951], ["Ga", 0.0947, 0.9052, 0.8873], ["O", 0.3922, 0.3397, 0.3447], ["O", 0.9431, 0.1621, 0.3849], ["O", 0.702, 0.7384, 0.8695], ["Ga", 0.7462, 0.7223, 0.3491], ["O", 0.147, 0.9459, 0.7394], ["O", 0.5263, 0.1695, 0.4522], ["Ga", 0.8682, 0.7707, 0.8556], ["Ga", 0.194, 0.8248, 0.1425], ["Ga", 0.7689, 0.6454, 0.0981], ["O", 0.3232, 0.1675, 0.1091], ["O", 0.065, 0.1157, 0.1719], ["O", 0.7184, 0.8567, 0.2739], ["O", 0.086, 0.6684, 0.4386], ["O", 0.9266, 0.3536, 0.19], ["O", 0.0949, 0.8366, 0.2553]]}, "run_times": ["r²SCAN and HSE06 on the channel's crystal in our DFT code (8 atoms): 8 s on 16 vCPUs (Intel Xeon).", "melt, quench and vibrations of the glass with PET-MAD, 6 runs (125 atoms): 2,249 to 2,821 s each on 4 vCPUs (AMD EPYC).", "r²SCAN relaxation of the glass in our DFT code, 6 runs (125 atoms): 115 to 425 s each on 16 vCPUs (AMD EPYC, Intel Xeon).", "levels of the glass in our DFT code, once with HSE06 and twice with dielectric-dependent PBE0, 6 runs (125 atoms): 427 to 849 s each on 16 vCPUs (AMD EPYC, Intel Xeon).", "melt and quench of the insulator on the channel with PET-MAD, 10 runs (295 atoms): 1,095 to 3,168 s each on 16 vCPUs (AMD EPYC, Intel Xeon).", "r²SCAN relaxation of the stack in our DFT code, 10 runs (391 atoms): 249 to 512 s each on 16 vCPUs (Intel Xeon)."]}